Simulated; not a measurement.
{"capacitor": "A film of polar (Pca2₁) Hf₀.₅Zr₀.₅O₂ (111), 6 cation planes thick, at the polar bulk's lattice, between Al(111) electrodes", "model": "It's a periodic stack at 0 K, which starts as one domain with abrupt, coherent interfaces, though the search may move their outermost anions. One slab of the electrode joins the film's top to the next image's bottom, which shorts the capacitor. The cell's area is 45.3 Å², each plane has 4 of the film's cations, and the electrodes are strained onto it. The alloy is one ordered arrangement, with the same composition in every layer, so its gap can differ from a random alloy's. Unless a change is named, the film starts stoichiometric, with each face ending in a whole plane of O, one for each outermost cation. Its polar axis is at about 55° to its normal. Polarisation is counted from the cubic fluorite's, with every O kept between its two planes of cations.", "method": "Plane-wave PAW DFT in VASP 6.6.1 at 520 eV, with 4 irreducible k-points, Gaussian smearing of 0.15 eV and no spin. For each face the learned potential PET-MAD proposed structures, from a basin-hopping search of the registry and the outermost atoms' places, at one orientation of the electrode. Where it found several low ones, they were ranked by three DFT steps each, in a film of 4 cation planes whose middle was held as in the bulk. The whole stack's atoms and its third cell vector were then relaxed in r²SCAN+rVV10, with PET-MAD proposing the steps. Every other method is a single point on that structure. A barrier is the distance from the Fermi level to the film's band edge, extrapolated to its outermost cations along the straight line of the electrostatic potential at its middle's atoms, whose slope is the field. In a polar (001) fluorite that line is fitted with a tail from each face, which falls to 31% a plane, so its field is the one that the middle would have without the faces' distortions. r²SCAN+rVV10's edges are those of a crystal that repeats the film's middle, on a Γ-centred mesh and without spin–orbit coupling. Each other method's edges are those, moved by its difference from r²SCAN+rVV10 in the bulk. r²SCAN+rVV10, PBEsol, LDA and RPBE, whose gaps are too small, are each self-consistent in the whole stack, as is TASK, whose gap is wider. The values with HSE06's edges keep r²SCAN+rVV10's potential and Fermi level in the stack. The polarisation is the Berry phase of the crystal that repeats the middle, and the displacement field adds the electrons' response to the film's field, by PBEsol's optical permittivity. A layer's offset is null where it lacks a fifth or more of the bulk's anions. A contact is a pair within 1.2 times the sum of its covalent radii, and isn't a bond where anions lie between two metals.", "known_errors": "These ideal interfaces miss our marks against measured ones, which are rough, oxidised and full of defects. Our 52 barriers with HSE06's edges are a mean of 0.6 eV (28%) off, counting three that we couldn't calculate as wholly wrong, and their changes between electrodes 0.47 eV (94%), with 71% of signs right. In GaN the Fermi level always came out too near the valence band, by up to 1.2 eV. In our own tests, HSE06 in the whole stack differed from its edges alone by a mean of 0.15 eV, and by up to 0.7 (25%). An electrode twice as thick moved two stacks' barriers by up to 0.07 eV (3%), and Quantum ESPRESSO matched VASP's PBEsol barriers to a mean of 0.01 eV (under 1%). The barriers' changes on switching also miss our mark. Eight are a mean of 0.7 eV (130%) from measured ones, which is worse than guessing no change. SrRuO₃'s screening length on BaTiO₃ is 2.1 and 3.4 times two measured ones. An electrode twice as thick moved two stacks' changes by 0.05 eV (14 and 10%). Faces of nearly the same energy can have very different barriers, and the search can miss a lower one. Between HfO₂, Hf₀.₅Zr₀.₅O₂ and ZrO₂ on one electrode, beyond the usual shift between those films, 30% of the barriers differed by over 0.25 eV (14% of their mean), and the worst by 2.5 eV, which can reverse the change on switching. So such a difference may come from the face that was found, and not from the film or electrode.", "numerical_checks": "The relaxation took 4 DFT points, and left a largest force of 0.025 eV/Å. A single point with spin ended with no moment over 0.05 µB. A finer k-mesh moves PBEsol's barriers by up to 0.007 eV (0.2% of its gap), and the voltage across the film from 0.083 to 0.094 V (by 13%).", "the_film's_bulk": {"lattice": "stress-free", "atoms_in_its_cell": 12, "that_cell's_r²SCAN+rVV10_edges_A": [5.245, 5.035, 5.057], "angles_deg": [90.0, 90.0, 90.0], "gaps_eV": {"r²SCAN+rVV10": 4.59, "PBEsol": 4.03, "LDA": 3.97, "RPBE": 4.14, "TASK": 5.33, "HSE06": 5.75}, "the_polar_phase's_r²SCAN+rVV10_polarisation_across_the_film_uC_per_cm2": 31.9, "its_PBEsol_optical_permittivity": 5.31}, "the_electrodes": {"crystal": "fcc Al", "face": "Al(111)", "r²SCAN+rVV10_bulk_a_b_c_A": [3.984, 3.984, 3.984], "principal_strains_to_fit_the_film_percent": [-1.7, -4.2], "atomic_planes": 5, "atoms_in_its_first_plane": {"Al": 7}}, "on_switching": {"about": "The downward state is the upward one inverted. Each polarity has its own lowest interfaces, so these include any change in their bonding or registry, which a real electrode may not follow. The effective screening length is ε₀ times the barrier's change over the displacement field's, and is negative where that bonding outweighs the imperfect screening.", "either_electrode": {"electron_barrier_with_the_polarisation_pointing_away_less_towards_it_eV": {"r²SCAN+rVV10": -0.07, "PBEsol": -0.08, "LDA": -0.1, "RPBE": -0.08, "TASK": -0.11, "the_methods_agree_in_sign": "yes", "PBEsol_on_a_finer_k-mesh": -0.09}, "r²SCAN+rVV10_effective_screening_length_A": -0.01}}, "polarised_upwards": {"outcome": "It stays polar, with 101% of the bulk's polarisation across its middle.", "between_the_outermost_cation_planes_A": 14.71, "barriers_at_the_bottom_and_top_eV": {"HSE06's edges on r²SCAN+rVV10's line-up": {"for_electrons": [1.43, 1.5], "for_holes": [4.32, 4.24]}, "r²SCAN+rVV10": {"for_electrons": [1.0, 1.08], "for_holes": [3.58, 3.51]}, "PBEsol": {"for_electrons": [0.8, 0.88], "for_holes": [3.22, 3.14]}, "LDA": {"for_electrons": [0.73, 0.82], "for_holes": [3.24, 3.14]}, "RPBE": {"for_electrons": [0.87, 0.95], "for_holes": [3.26, 3.18]}, "TASK": {"for_electrons": [1.26, 1.37], "for_holes": [4.06, 3.95]}, "PBEsol_on_a_finer_k-mesh": {"for_electrons": [0.79, 0.88], "for_holes": [3.23, 3.13]}}, "upward_field_in_the_film_MV_per_cm": {"r²SCAN+rVV10": 0.5, "PBEsol": 0.6, "LDA": 0.7, "RPBE": 0.5, "TASK": 0.8}, "r²SCAN+rVV10_in_the_middle": {"upward_polarisation_of_its_structure_at_no_field_uC_per_cm2": 32.3, "upward_displacement_field_uC_per_cm2": 32.5, "strain_across_the_film_percent": 0.0}, "r²SCAN+rVV10_cation_planes_from_the_bottom": {"height_A": [0.0, 2.94, 5.89, 8.84, 11.79, 14.71], "cations'_offset_above_their_layer's_anions_A": [0.16, 0.17, 0.17, 0.17, 0.17, 0.18], "that_offset_in_the_bulk_A": [0.17, 0.17, 0.17, 0.17, 0.17, 0.17], "states_at_the_Fermi_level_per_eV_and_cation": [0.061, 0.0037, 0.0003, 0.00057, 0.0099, 0.17], "nearest_phase_of_each_layer": ["polar upwards", "polar upwards", "polar upwards", "polar upwards", "polar upwards", "polar upwards, but distorted"], "cations'_mean_Bader_charge_e": [2.6, 2.67, 2.67, 2.67, 2.67, 2.47]}, "r²SCAN+rVV10_interfaces": {"bottom": {"outermost_cations_to_the_electrode's_first_plane_A": 3.12, "that_plane's_buckling_A": 0.69, "outermost_non-metals'_heights_beyond_those_cations_A": {"O": [0.49, 0.86, 0.96, 1.16]}, "contacts_from_the_film_to_the_electrode": [{"pair": "O–Al", "per_nm2": 6.6, "shortest_and_mean_A": [1.81, 1.85]}, {"pair": "Hf–Al", "per_nm2": 11.0, "shortest_and_mean_A": [3.32, 3.4]}, {"pair": "Zr–Al", "per_nm2": 8.8, "shortest_and_mean_A": [3.38, 3.39]}], "Bader_charge_of_the_electrode's_nearer_half_e_per_nm2": 2.88, "outermost_non-metals'_mean_Bader_charges_e": {"O": -1.45}, "search": "PET-MAD relaxed 192 structures, and DFT tried 4. In J/m² over the chosen one they had 0.00, 0.09, 0.12, 0.15 in r²SCAN+rVV10, roughly, and 0.00, 0.05, 0.12, 0.14 on PET-MAD."}, "top": {"outermost_cations_to_the_electrode's_first_plane_A": 2.84, "that_plane's_buckling_A": 0.58, "outermost_non-metals'_heights_beyond_those_cations_A": {"O": [-0.17, 0.67, 0.85, 0.88]}, "contacts_from_the_film_to_the_electrode": [{"pair": "O–Al", "per_nm2": 6.6, "shortest_and_mean_A": [1.85, 1.88]}, {"pair": "Hf–Al", "per_nm2": 11.0, "shortest_and_mean_A": [2.94, 3.16]}, {"pair": "Zr–Al", "per_nm2": 13.3, "shortest_and_mean_A": [3.1, 3.33]}], "Bader_charge_of_the_electrode's_nearer_half_e_per_nm2": 1.57, "outermost_non-metals'_mean_Bader_charges_e": {"O": -1.46}, "search": "PET-MAD relaxed 192 structures, and DFT tried 4. In J/m² over the chosen one they had 0.00, 0.02, 0.02, 0.36 in r²SCAN+rVV10, roughly, and 0.00, 0.04, 0.13, 0.24 on PET-MAD."}}, "r²SCAN+rVV10_structure": {"formula": "O48Hf12Zr12Al35", "cell_A": [[-3.486, 6.227, 0.0], [-7.27, 0.0, 0.0], [2.027, 0.048, 30.329]], "only_these_atoms_are_printed": "those from 0.7 Å inside the outermost cations' planes to 3.7 Å outside", "atoms_x_y_z_A": "Al -6.44 0.18 -3.41; Al -5.28 5.54 -3.39; Al -5.83 2.87 -3.29; Al -3.81 1.10 -3.24; Al -7.91 4.62 -2.97; Al -1.20 1.88 -2.79; Al -3.32 3.81 -2.73; O -7.91 4.54 -1.16; O -1.09 1.66 -0.96; O -3.34 4.17 -0.86; O -5.65 1.19 -0.49; O -5.51 5.31 -0.20; Hf -3.57 6.21 -0.18; Zr -7.38 6.22 -0.02; Zr -5.19 3.17 0.02; Hf -8.94 3.27 0.18; O -3.41 2.02 0.53; O -5.03 5.49 14.15; Hf -6.74 4.25 14.55; O -8.65 3.53 14.55; Hf -4.87 1.39 14.72; Zr -3.26 4.30 14.77; Zr -1.09 1.28 14.82; O -6.51 0.15 15.38; O -2.98 1.63 15.56; O -5.10 3.40 15.60; Al -6.03 0.38 17.23; Al -3.30 1.34 17.37; Al -5.35 3.12 17.42; Al -7.39 4.95 17.57; Al -7.91 2.28 17.72; Al -4.81 5.82 17.79; Al -2.73 4.03 17.81"}}, "run_times": ["r²SCAN+rVV10 relaxation of the film's bulk crystal in VASP (12 atoms): 830 s on 32 vCPUs (AMD EPYC).", "r²SCAN+rVV10, PBEsol, LDA, RPBE, TASK band edges of the film's bulk crystal in VASP (12 atoms): 117 s on 32 vCPUs (AMD EPYC).", "HSE06 band edges of the film's bulk crystal in VASP (12 atoms): 3,415 s on 32 vCPUs (AMD EPYC).", "r²SCAN+rVV10 Berry phases and PBEsol optical permittivity of the film's bulk crystal in VASP (12 atoms): 938 s on 32 vCPUs (AMD EPYC).", "r²SCAN+rVV10 relaxation of an electrode's bulk crystal in VASP (4 atoms): 194 s on 16 vCPUs (AMD EPYC).", "search for an interface's structure with the learned potential PET-MAD, 2 runs (71 atoms): 405 to 438 s each on 32 vCPUs (AMD EPYC).", "first relaxation of a capacitor with the learned potential PET-MAD, 8 runs (83 to 107 atoms): 11 to 19 s each on 8 vCPUs (AMD EPYC, Intel Xeon).", "r²SCAN+rVV10 relaxation of a capacitor in VASP, with steps from PET-MAD, 8 runs (83 to 107 atoms): 698 to 1,519 s each on 32 vCPUs (AMD EPYC, Intel Xeon).", "r²SCAN+rVV10 single point of a capacitor in VASP, with Bader charges by critic2 (107 atoms): 952 s on 32 vCPUs (Intel Xeon).", "PBEsol, LDA, RPBE single points of a capacitor in VASP (107 atoms): 1,530 s on 32 vCPUs (Intel Xeon).", "PBEsol single point of a capacitor in VASP (107 atoms): 524 s on 32 vCPUs (AMD EPYC).", "r²SCAN+rVV10 single point of a capacitor with spin in VASP (107 atoms): 1,581 s on 32 vCPUs (AMD EPYC).", "TASK single point of a capacitor in VASP (107 atoms): 664 s on 32 vCPUs (AMD EPYC).", "r²SCAN+rVV10 band edges and Berry phase of a crystal that repeats the film's middle in VASP (12 atoms): 100 s on 32 vCPUs (AMD EPYC)."]}